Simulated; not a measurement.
{"formula": "KAlVCl6", "space_group": "P-31c", "property": "refractive index and optical absorption", "method": {"name": "r²SCAN+U+rVV10 by independent particles, moved to HSE06's gap, without excitons, local fields, phonons or spin–orbit coupling", "program": "dft", "known_error": "We have no test on magnets, and in our tests on 54 other crystals with direct gaps over 1.2 eV, it missed the refractive index measured below the gap by 3% on average."}, "notes": ["In a magnet one shift for all transitions is crude, and those within an ion's own shell, which colour many such crystals, are missing.", "The onsets share the error of HSE06's gap. In our tests on 44 magnetic insulators of 3d metals, HSE06 missed the measured gap, mostly an edge of absorption, by 0.7 eV on average, and was usually too wide.", "The remaining notes are on the crystal's structure and ground state.", "In our tests on five chlorides and bromides, the gap in r²SCAN with a U was up to 1.5 eV too narrow.", "r²SCAN+U+rVV10 can choose the wrong magnetic order, or give one to a crystal that really has none."], "caution": "Some of these results are doubtful; see the notes after them.", "structure": {"cell": {"a": 6.256, "c": 13.603}, "sites": [["K", "2b", 0, 0, 0], ["Al", "2c", "1/3", "2/3", 0.25], ["V", "2d", "2/3", "1/3", 0.25], ["Cl", "12i", 0.0183, 0.3742, 0.1509]], "relaxed_in": "r²SCAN+U+rVV10 (U = 1 eV on V)", "starting_structure": "a calculated one from the Alexandria database"}, "values": {"refractive_index_at_long_wavelengths": 1.7, "electronic_permittivity": 2.9, "refractive_index_at_589_nm": 1.73, "refractive_index_at_589_nm_by_polarisation": {"across c": 1.74, "along c": 1.7}, "birefringence_at_long_wavelengths": 0.029, "birefringence_at_589_nm": 0.033, "abbe_number": 43, "onset_of_direct_absorption_at_1_per_μm_eV": 4.38, "onset_above_band_gap_eV": 0.07, "onset_of_direct_absorption_at_10_per_μm_eV": 6.75, "direct_absorption_at_589_nm_per_μm": 0, "efficiency_of_an_ideal_solar_cell_0.5_μm_thick_by_direct_absorption_percent": 0.0}, "ground_state": {"method": "r²SCAN+U+rVV10", "program": "dft", "energy_above_hull_meV_per_atom": 46, "magnetic_order": "antiferromagnetic"}, "notes_on_the_results": {"notes": ["Every transition is moved up by 0.78 eV, which makes the least direct gap 4.32 eV, as in HSE06. That is also its band gap, to within 0.02 eV.", "The transition across r²SCAN+U+rVV10's least direct gap is forbidden or nearly so: its Kane energy 2|p|²/m is under 0.01 eV. The first transition at that point whose mean Kane energy is 1 eV or more lies 2.48 eV higher.", "The polarisations' onsets lie close together: their spread, from where one reaches 1 per μm to where all do, is 0.04 eV.", "Up to 11 eV, the mean ε₂, smoothed by 0.1 eV, has 5 peaks, of which the lowest in energy and the most prominent are 0.45 at 4.8 eV, 2.8 at 8.0 eV, 2.8 at 8.9 eV and 5.3 at 10.0 eV.", "The order of its spins splits polarisations that the given structure makes alike, so the spread of the onsets is unsure, and the birefringence may owe something to that order."]}, "run_times": {"this_property": ["HSE06 single point with band energies (36 atoms, 6 k-points, bands at 8 k-points, spin-polarised): 4.1 min on 32 vCPUs (Intel Xeon).", "r²SCAN+U+rVV10 single point with independent-particle optics (36 atoms, 54 k-points, 320 bands, k·p interpolation between the k-points, spin-polarised): 3.3 min on 16 vCPUs (Intel Xeon).", "r²SCAN+U+rVV10 single point with independent-particle optics (36 atoms, 54 k-points, 1 k-point for the optics, 103 empty bands, spin-polarised): 3.4 min on 16 vCPUs (Intel Xeon).", "Together these used 4.0 vCPU-hours."]}}